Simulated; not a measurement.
{"formula": "BaAg2Pa2S7", "space_group": "I4/mmm", "property": "refractive index and optical absorption", "method": {"name": "r²SCAN+rVV10 by independent particles, moved to HSE06's gap, without excitons, local fields, phonons or spin–orbit coupling", "program": "dft", "known_error": "In our tests on 54 crystals with direct gaps over 1.2 eV, it missed the refractive index measured below the gap by 3% on average, while Abbe numbers were about a quarter too high, and absorption near the edge was often only half the measured."}, "notes": ["The onsets share the error of HSE06's gap. In our three tests on gaps that end in an empty f level, HSE06 without spin–orbit coupling lay 0 to 1.1 eV above the measured optical gap.", "Coordinates of k are in the reciprocal axes of the conventional cell.", "The remaining notes are on the crystal's structure and ground state.", "Few compounds of Pa have been made, so a missing competing phase is likelier than usual.", "The ground state's two gaps alone don't show whether spin–orbit coupling has inverted the bands.", "r²SCAN+rVV10 puts Cu's and Ag's filled d levels too high, so such a compound's gap is typically 0.6 to 1.1 eV too narrow, and can close.", "With spin–orbit coupling a gap in r²SCAN+rVV10 is usually too narrow, unless the bands are inverted, so it needn't be nearer the real one than the gap without."], "caution": "Some of these results are doubtful; see the notes after them.", "structure": {"cell": {"a": 5.298, "c": 20.449}, "sites": [["Ag", "4d", 0, 0.5, 0.25], ["Ba", "2a", 0, 0, 0], ["Pa", "4e", 0, 0, 0.3718], ["S", "2b", 0, 0, 0.5], ["S", "4e", 0, 0, 0.2481], ["S", "8g", 0, 0.5, 0.1105]], "relaxed_in": "r²SCAN+rVV10", "starting_structure": "a calculated one from the Alexandria database"}, "values": {"refractive_index_at_long_wavelengths": 2.96, "electronic_permittivity": 8.76, "refractive_index_at_589_nm": 3.68, "refractive_index_at_589_nm_by_polarisation": {"across c": 3.54, "along c": 3.96}, "birefringence_at_long_wavelengths": 0.029, "birefringence_at_589_nm": 0.417, "abbe_number": null, "onset_of_direct_absorption_at_1_per_μm_eV": 1.36, "onset_above_band_gap_eV": 0.42, "onset_of_direct_absorption_at_10_per_μm_eV": 1.94, "direct_absorption_at_589_nm_per_μm": 16, "efficiency_of_an_ideal_solar_cell_0.5_μm_thick_by_direct_absorption_percent": 20.4}, "ground_state": {"method": "r²SCAN+rVV10", "program": "dft", "energy_above_hull_meV_per_atom": 14, "magnetic_order": "none"}, "notes_on_the_results": {"notes": ["Every transition is moved up by 0.72 eV, which makes the least direct gap 1.23 eV, as in HSE06. The band gap in HSE06 is 0.94 eV, and without phonons nothing is absorbed between the two.", "The transition across r²SCAN+rVV10's least direct gap, at the zone-boundary point k = (0.5, 0.5, 0), is forbidden or nearly so: its Kane energy 2|p|²/m is under 0.01 eV. The first transition at that point whose mean Kane energy is 1 eV or more lies 1.40 eV higher.", "Some polarisation reaches 1 per μm at 1.35 eV, and at 1.60 eV all of them do, a spread of 0.25 eV. By axis, it is first reached at 1.35 eV across c and 1.60 eV along c.", "Up to 8 eV, the mean ε₂, smoothed by 0.1 eV, has peaks of 7.6 at 2.6 eV, 5.4 at 3.6 eV and 9.2 at 6.0 eV.", "Light of 589 nm lies above the direct gap, so the index there is the real part of a complex one, which we haven't tested and which can change fast with the wavelength. The mean index doesn't rise from 656 nm to 486, where it is 3.64 and 3.11, so it has no Abbe number.", "Sunlight (AM1.5G) offers 51.6 mA/cm² above the band gap of 0.94 eV, of which a film 500 nm thick on a mirror, with no reflection at its front, absorbs 34.7 by direct transitions. With only the radiative loss of a perfect absorber with that gap, a film's efficiency would be 20.4%. That is as uncertain as the absorption near the edge.", "The shift exceeds the gap that it corrects, so the strength of the absorption near the edge is uncertain. If p, d or f levels of Pa form a band edge, spin–orbit coupling mixes them, which can brighten a weak or forbidden transition, though not one that parity forbids, and can shrink the spread between polarisations. r²SCAN+rVV10 misplaces the f levels of Pa, so the transitions from or to them are unreliable.", "Spin–orbit coupling, which is left out, narrows the least direct gap by 0.23 eV, and may move the onsets by as much.", "The remaining notes are on the crystal's structure and ground state.", "The crystal's relaxation began in space group Immm with 12 atoms in the primitive cell, and ended within 0.03 Å of the higher symmetry of space group I4/mmm."]}, "run_times": {"this_property": ["HSE06 single point with band energies (12 atoms, 75 k-points, bands at 6 k-points): 2.7 min on 16 vCPUs (Intel Xeon).", "HSE06 single point (12 atoms, 75 k-points): 52 s on 16 vCPUs (Intel Xeon).", "r²SCAN+rVV10 single point with independent-particle optics (12 atoms, 147 k-points, 141 bands, k·p interpolation between the k-points): 93 s on 4 vCPUs (Intel Xeon).", "r²SCAN+rVV10 single point with independent-particle optics (12 atoms, 147 k-points, 1 k-point for the optics, 48 empty bands): 62 s on 4 vCPUs (Intel Xeon).", "Together these used 67 vCPU-minutes."]}}